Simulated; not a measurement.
{"formula": "Pr2GeBrCl", "space_group": "P3m1", "property": "band gap", "method": {"name": "HSE06, without phonons or spin–orbit coupling", "program": "our DFT code", "known_error": "In our tests on six semiconductors with 4f electrons in the core, HSE06's gap was narrower than the measured one, mostly an edge of absorption, by 0.35 eV on average and by up to 0.6."}, "notes": ["Real 4f levels can lie within the gap, and absorb light below it.", "The remaining notes are on the crystal's structure and ground state.", "Pr is calculated as trivalent, with its 4f electrons held in the core, so their moment and levels are left out. Its PAW file is pslibrary's, regenerated with an added f projector that was set by agreement with VASP."], "values": {"band_gap_eV": 0.45, "gap_type": "indirect", "valence_top_at": "Γ", "conduction_bottom_at": "M", "least_direct_gap_eV": 0.77, "least_direct_gap_at": "M"}, "structure": {"cell": {"a": 4.306, "c": 9.493}, "sites": [["Pr", "1a", 0, 0, 0], ["Pr", "1b", "1/3", "2/3", 0.3556], ["Ge", "1c", "2/3", "1/3", 0.1796], ["Br", "1a", 0, 0, 0.545], ["Cl", "1b", "1/3", "2/3", 0.8393]], "relaxed_in": "r²SCAN+rVV10", "starting_structure": "a calculated one from the Open Quantum Materials Database"}, "ground_state": {"method": "r²SCAN+rVV10", "program": "our DFT code", "energy_above_hull_meV_per_atom": 7, "band_gap_eV": 0.27, "magnetic_order_without_4f_moments": "none"}, "run_times": {"this_property": ["Our DFT code, HSE06 single point with band energies, 2 runs (5 atoms, 144 k-points): 97 s (bands at 4 k-points) and 2.2 min (bands at 6 k-points) on 16 vCPUs (Intel Xeon)."]}}